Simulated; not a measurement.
{"formula": "BiGaTe3", "space_group": "P2_1/m", "property": "band gap", "method": {"name": "HSE06, without phonons or spin–orbit coupling, but for the values that name the coupling", "program": "dft", "known_error": "In our tests on 27 semiconductors to which it gave under 1 eV, HSE06 missed the measured gap by 0.2 eV on average."}, "notes": ["HSE06's band edges were sought on its k-mesh, at points where the ground state's bands lie at or near their edges, and where its own levels pointed to a narrower gap. So a place that symmetry doesn't fix is usually taken from those bands, and is only rough.", "The change that spin–orbit coupling makes to the gap is from HSE06 made self-consistent with it.", "The gap with the coupling is the one to compare with measurement.", "In our tests on 16 gaps under 4 eV, HSE06 with the coupling was 0.2 eV narrower than measured on average, and it can be 1 eV narrower in an ionic crystal.", "Coordinates of k are in the reciprocal axes of the conventional cell."], "caution": "Some of these results are doubtful; see the notes after them.", "structure": {"cell": {"a": 8.191, "b": 4.143, "c": 10.774, "beta": 92.12}, "sites": [["Bi", "2e", 0.2087, 0.25, 0.0696], ["Ga", "2e", 0.4518, 0.25, 0.6191], ["Te", "2e", 0.0113, 0.25, 0.8165], ["Te", "2e", 0.5032, 0.25, 0.853], ["Te", "2e", 0.7176, 0.25, 0.4783]], "relaxed_in": "r²SCAN+rVV10", "starting_structure": "a calculated one from the Alexandria database"}, "values": {"band_gap_eV": 0.44, "gap_type": "indirect, but nearly direct", "valence_top_at": "zone-boundary point k = (0, 0, 0.5)", "conduction_bottom_at": "near k = (0.02, 0, −0.16)", "least_direct_gap_eV": 0.46, "least_direct_gap_at": "near k = (0.01, 0, −0.2)", "band_gap_with_spin_orbit_eV": 0.12, "gap_type_with_spin_orbit": "indirect", "least_direct_gap_with_spin_orbit_eV": 0.16}, "ground_state": {"method": "r²SCAN+rVV10", "program": "dft", "energy_above_hull_meV_per_atom": 110, "band_gap_eV": 0.17, "band_gap_with_spin_orbit_eV": 0.0, "magnetic_order": "none"}, "notes_on_the_results": {"notes": ["At their nearest, the two edges' k-points lie 0.20 Å⁻¹ apart.", "In so narrow a gap the coupling may have inverted the bands, which this calculation doesn't check.", "The remaining notes are on the crystal's structure and ground state.", "Spin–orbit coupling takes the ground state's density of states at the Fermi level from 0.00 to 0.07 per eV per atom."]}, "run_times": {"this_property": ["HSE06 single point with band energies, 9 runs (10 atoms): from 15 s (12 k-points, bands at 7 k-points) to 41 s (48 k-points, bands at 11 k-points) on 16 vCPUs, summing to 4.3 min.", "HSE06+SOC single point with band energies, 6 runs (10 atoms, 30 k-points): from 3.9 min (bands at 2 k-points) to 5.8 min (bands at 8 k-points) on 16 vCPUs (AMD EPYC), summing to 30 min.", "Together these used 9.3 vCPU-hours."]}}